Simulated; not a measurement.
{"formula": "Y3NiSn5", "space_group": "P-62m", "property": "optical response and colour of a metal", "method": {"name": "r²SCAN", "program": "dft", "known_error": "In our tests on 21 metals, its reflectance near 633 nm missed the measured one by 4 percentage points in the median, but by 19 to 28 in copper, TiN and AuAl₂, and in an earlier test by 38 in VN."}, "notes": ["The spectrum is that of independent particles, without local fields or spin–orbit coupling. The free electrons' damping isn't calculated, but taken as 0.1 eV. The transitions between bands are smeared by 0.1 eV, and their lifetimes, which would smooth peaks and dips, are left out.", "A reflectance is a flat surface's at normal incidence, and the colour is that of its mirror reflection in daylight. They and ε are means over polarisations. The film is free-standing and has that mean ε, and the sunlight is AM1.5G. The sphere is far smaller than the wavelength, and a value for a range is a mean over photon energy.", "The lowest plasmon is taken as the first energy at which ε₁ rises through zero with an ε₂ under 2, or under 5 if that zero is sharp. The strongest peak of energy loss can lie far higher. Over 8 eV ε₁ often grazes zero, so the plasmon can be many eV wide, and another zero could have counted. Its energy hasn't been tested against measurement."], "structure": {"cell": {"a": 7.752, "c": 4.223}, "sites": [["Y", "3f", 0.3748, 0, 0], ["Ni", "1a", 0, 0, 0], ["Sn", "2d", "1/3", "2/3", 0.5], ["Sn", "3g", 0.7679, 0, 0.5]], "relaxed_in": "r²SCAN", "starting_structure": "a calculated one from the Alexandria database"}, "values": {"unscreened_plasma_energy_of_free_electrons_eV": 3.9, "least_unscreened_plasma_energy_over_polarisations_eV": 3.14, "polarisation_of_plasmon_and_onset": "across c", "lowest_plasmon_eV": 13.69, "interband_onset_eV": null, "reflectance_percent": {"450 nm": 54, "550 nm": 57, "633 nm": 55, "650 nm": 57}, "permittivity_at_633_nm": {"ε1": -2.7, "ε2": 21}, "interband_ε2": {"0.5 eV": 82, "0.75 eV": 40, "1 eV": 29, "1.25 eV": 25, "1.5 eV": 28, "2 eV": 20, "3 eV": 15, "5 eV": 6.6}, "plasmonic_quality_−ε1/ε2_at_633_nm": 0.13, "colour_CIELAB": {"L*": 79, "a*": -1, "b*": 2, "C*": 2}, "sunlight_absorbed_by_an_opaque_piece_percent": 40, "daylight_through_a_10_nm_film_percent": 22, "width_of_hyperbolic_range_eV": 0.0, "absorption_of_a_small_sphere_in_water_um2_per_um3": {"400 to 700 nm": 14, "700 to 1350 nm": 5.3}, "mean_interband_ε2_from_800_to_2500_nm": 36}, "ground_state": {"method": "r²SCAN", "program": "dft", "energy_above_hull_meV_per_atom": 107, "magnetic_order": "none"}, "notes_on_the_results": {"notes": ["The free electrons' plasma energy is 3.90 eV (4.2 across c and 3.1 along c). The plasmon is given for light polarised across c, where the crystal conducts best. That polarisation's ε₁ first rises through zero at 1.29 eV, but with an ε₂ of 29 that is too damped to count as a plasmon. The lowest zero that is sharp, or has little loss, is the plasmon at 13.69 eV.", "For light polarised across c, the ε₂ of the transitions between bands is already over 1 at 0.3 eV, the lowest energy that is looked at, so no onset is given. A clear window, in which it stays under 1 just above the plasmon, is looked for only where the plasmon lies under 5 eV.", "At 633 nm, by axis, ε is −6.3 + 24i across c and 4.5 + 14i along c. Depending on the polarisation, it reflects 62% across c and 43% along c, a contrast of 19 points.", "The absorption of a small sphere of it in water has no strong, clear peak between 0.5 and 5 eV, but rises to 71 μm² per μm³ by 5 eV. The sphere's plasmon needs ε₁ near −3.5 and a small ε₂.", "From 1.66 eV to 3.67 eV, ε₁ is negative for one polarisation and positive for another, and that is the widest of several such stretches. But to count as hyperbolic it has to be larger in size than ε₂ in both, and no such range is 0.05 eV wide. Within that stretch it comes nearest at 1.93 eV, where ε is −6.8 + 25i across c and 3.9 + 14i along c."]}, "run_times": {"this_property": ["r²SCAN single point with independent-particle optics (9 atoms, 360 k-points, 145 bands, k·p interpolation between the k-points): 3.5 min on 4 vCPUs (Intel Xeon)."]}}